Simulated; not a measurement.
{"material": "amorphous SiO₂/largely crystalline HfO₂ with an oxide layer of 75% Ge and 25% Ce", "family": "dipole layers between amorphous silica and largely crystalline hafnia", "design": {"dopant": "Ge", "codopant": "Ce", "share": 25}, "added_cations_1e14_per_cm2": {"Ce": 1.81, "Ge": 5.44}, "method": "Learned potentials made this structure. NEP89 quenched the two films, and PET-MAD relaxed them, and then, with every mass set to 25 u, melted the middle of the stack at 5000 K, held it at 3200 K for 4.5 ps, cooled it to 1400 K in 9 ps and then to 100 K, and relaxed it. r²SCAN at 500 eV (PAW, Γ point, dipole correction) then relaxed it for up to 12 steps, towards 0.12 eV/Å. Atoms tagged 0 stayed where the potentials put them, and those tagged 2 moved as one body. The undoped stacks' and crystalline oxides' values were calculated beforehand in the DFT code, with the same PAW files. A threshold shift is the vacuum step of a blank, which is the same stack with a layer of HfO₂, less this stack's.", "check_against_measurements": "This method missed its check: for six elements, differences between mean shifts were 0.32 V off, where 0.25 was allowed and predicting no change gives 0.44. That supports a large change's direction, and not its size. The other quantities are unchecked. No measured shift was compared for Ce. No measured shift was compared for Ge.", "limits": "There is no silicon channel, gate metal or fixed charge, and the layer was put at the interface by hand. The potentials have no explicit long-range electrostatics. PET-MAD's energies favour large dipoles more than r²SCAN's do, so it probably exaggerates differences between layers. The slab's free faces can set its gap. The melt's height is fixed by an assumed volume for each oxide, which the added thickness mostly repeats.", "note": "This is one small glass. Its step scatters from glass to glass by 0.6 to 1.2 V, depending on the layer, so only the mean of many is a prediction. A state's shares are as the DFT code divides it among the atoms, and another division would give other shares.", "zero_of_the_shifts": "The blank only adds HfO₂ to HfO₂, which should shift nothing, yet its vacuum step lies 0.26 ± 0.05 V from that of the stack with no layer, for an unknown cause. So the zero of these shifts is unsure by about that much, and those from the blank were mostly more negative than the measured ones.", "threshold_shift_of_all_cells_V": {"mean": -0.281, "standard_error": 0.07, "cells": 121, "mean_from_the_stack_with_no_layer": -0.006}, "r2SCAN": {"vacuum_step_hafnia_less_silica_eV": -1.227, "slab_gap_eV": 1.636, "highest_filled_state_shares": {"O": 0.93, "Si": 0.0, "Hf": 0.05, "Ge": 0.0, "Ce": 0.03}, "lowest_empty_state_shares": {"O": 0.04, "Si": 0.0, "Hf": 0.0, "Ge": 0.0, "Ce": 0.95}, "threshold_shift_V": -0.19, "largest_force_left_eV_per_angstrom": 0.855, "dopants": {"Ce": {"effective_coordination_number": 5.08, "oxygen_bond_angstrom": 2.214, "share_of_its_oxygens_on_Si": 0.0, "share_of_its_oxygens_on_Hf": 1.0}, "Ge": {"effective_coordination_number": 3.99, "oxygen_bond_angstrom": 1.744, "share_of_its_oxygens_on_Si": 0.6, "share_of_its_oxygens_on_Hf": 0.2}}, "Si_O_Si_bridges": 40, "oxygens_on_one_Si": 16, "O_O_bonds": 0}, "structure_from_the_learned_potentials": {"cell_angstrom": [10.5, 10.5, 29.0], "elements": "O O O O O O Si O O O O O Si Si O O Si O O Si O O Si Si O O O Si O Si Si O O O O O Si O O O Si O O Si Si Si O Si Si Si Si Si O O Si Si O O O O O Si O O Si O O O O O O O Hf O Hf Hf O Hf Hf Hf O Hf O O O O O O O Hf Hf O Hf Hf O O O O Hf O O O Hf O O O O Hf O O O O O Hf O O O Hf Hf Hf O Hf O O O Hf Hf O O O O O O O O O O Hf Hf O O O Hf O O O Ge O Ge O O O O Ge O O O Ce O O Ce O O Ge O Ge O Ge", "tags": "110111010000111101000011111101010110011010100010111110011111100110000001211121212222122121212111212211212112111221112111122221221122122221211122111111111111111111111111", "positions_angstrom": [[8.802, 3.026, 11.482], [0.143, 10.073, 13.924], [5.738, 10.232, 6.134], [7.509, 9.229, 17.991], [3.544, 3.735, 12.401], [5.303, 0.065, 12.787], [6.43, 6.566, 7.363], [0.672, 4.12, 11.663], [1.25, 0.537, 7.248], [0.655, 1.933, 5.127], [3.642, 8.702, 6.573], [6.142, 5.999, 8.884], [3.733, 10.305, 12.426], [4.864, 6.442, 9.768], [10.048, 1.338, 8.943], [8.455, 2.65, 15.516], [0.728, 7.141, 7.764], [2.247, 1.776, 9.312], [9.621, 7.134, 5.217], [8.644, 1.46, 8.102], [10.139, 5.967, 7.521], [3.02, 0.403, 5.455], [1.1, 0.898, 13.996], [5.951, 6.152, 14.722], [7.735, 2.552, 8.905], [0.24, 2.048, 13.204], [7.913, 7.111, 11.229], [10.343, 8.513, 14.229], [0.461, 9.756, 5.022], [6.527, 6.666, 11.933], [0.999, 1.764, 8.284], [5.736, 2.705, 10.883], [2.16, 6.698, 7.111], [0.878, 7.352, 9.362], [1.383, 7.809, 14.192], [4.944, 6.432, 6.648], [1.363, 0.512, 5.631], [7.728, 9.35, 12.503], [6.425, 7.117, 13.478], [7.773, 0.113, 7.876], [3.024, 0.319, 9.348], [8.379, 9.39, 5.705], [4.327, 5.912, 14.52], [7.14, 9.61, 6.762], [4.124, 10.233, 6.512], [3.674, 7.267, 7.284], [3.54, 8.757, 13.061], [10.28, 2.947, 6.112], [9.999, 3.337, 12.535], [8.796, 8.382, 11.73], [0.805, 8.748, 10.174], [6.874, 0.22, 12.373], [0.057, 7.111, 18.255], [0.056, 8.493, 7.168], [9.87, 8.713, 5.716], [2.206, 7.841, 12.758], [9.74, 7.804, 12.896], [1.483, 8.706, 11.628], [3.713, 0.056, 10.8], [6.279, 5.057, 11.937], [2.548, 0.647, 13.183], [9.252, 5.818, 6.165], [8.962, 2.128, 6.65], [5.308, 7.297, 11.066], [7.387, 1.585, 14.955], [9.746, 4.379, 5.521], [3.961, 7.389, 8.879], [6.796, 8.162, 7.426], [7.65, 5.815, 6.57], [4.055, 0.388, 8.006], [0.745, 3.134, 7.428], [1.771, 9.75, 9.339], [5.293, 6.671, 22.448], [5.703, 4.121, 19.612], [7.04, 2.726, 19.875], [9.06, 5.687, 18.487], [5.292, 2.787, 23.921], [7.129, 8.071, 19.848], [3.542, 4.083, 23.551], [8.844, 0.28, 18.676], [1.793, 2.788, 23.924], [7.044, 9.334, 23.549], [0.043, 0.304, 22.163], [7.042, 2.834, 21.967], [5.357, 6.903, 20.336], [5.295, 8.04, 23.919], [5.292, 10.48, 23.973], [5.327, 9.634, 16.467], [3.541, 2.833, 21.966], [1.489, 0.638, 17.463], [3.543, 9.334, 23.549], [8.782, 9.402, 20.149], [7.04, 4.084, 23.551], [0.05, 2.836, 19.647], [5.472, 9.364, 19.714], [9.246, 8.291, 15.399], [3.543, 0.306, 22.159], [7.713, 0.158, 15.608], [8.791, 6.67, 22.449], [0.046, 8.084, 21.962], [7.133, 6.554, 18.417], [8.871, 1.582, 20.319], [0.043, 9.331, 23.55], [1.653, 4.781, 14.146], [3.544, 5.556, 22.162], [1.638, 1.825, 20.417], [5.345, 1.536, 20.303], [1.792, 6.67, 22.447], [1.856, 7.012, 20.239], [5.89, 2.123, 15.235], [1.714, 9.522, 20.23], [8.793, 8.039, 23.92], [8.792, 10.48, 23.978], [5.181, 5.736, 18.639], [3.34, 4.855, 18.997], [3.453, 3.316, 15.514], [0.044, 2.831, 21.969], [7.396, 8.798, 16.084], [0.114, 8.434, 19.856], [5.411, 0.186, 18.18], [2.198, 9.37, 16.461], [5.294, 1.42, 22.448], [3.544, 8.083, 21.964], [1.792, 5.229, 23.974], [5.292, 5.23, 23.976], [1.844, 6.055, 18.443], [1.793, 1.42, 22.451], [8.794, 2.789, 23.924], [1.328, 1.212, 15.555], [2.035, 2.491, 18.084], [8.789, 5.229, 23.977], [7.041, 5.556, 22.161], [0.052, 9.785, 18.197], [7.046, 8.084, 21.963], [1.792, 8.038, 23.918], [7.045, 0.308, 22.161], [1.794, 10.479, 23.976], [3.452, 8.704, 19.916], [0.042, 4.084, 23.553], [3.403, 10.499, 18.567], [7.249, 0.664, 10.868], [8.867, 6.847, 20.294], [8.795, 1.421, 22.452], [0.04, 5.556, 22.163], [3.662, 7.456, 18.258], [0.47, 4.674, 18.96], [2.084, 4.732, 12.459], [7.14, 1.38, 18.326], [4.9, 4.116, 11.374], [2.427, 6.051, 16.453], [4.099, 5.062, 10.138], [5.381, 4.707, 16.869], [9.715, 9.025, 10.533], [7.447, 2.377, 10.6], [9.062, 5.225, 16.524], [7.473, 1.369, 13.349], [8.599, 3.96, 19.402], [3.632, 8.223, 15.978], [6.058, 7.233, 15.926], [9.441, 4.388, 13.651], [3.5, 2.677, 19.562], [10.159, 1.714, 18.056], [2.517, 6.396, 12.123], [4.981, 3.106, 16.327], [6.901, 4.86, 14.712], [2.976, 4.944, 15.24], [4.703, 2.064, 17.671], [8.54, 4.356, 15.144]]}, "structure_after_r2SCAN": {"cell_angstrom": [10.5, 10.5, 29.0], "elements": "O O O O O O Si O O O O O Si Si O O Si O O Si O O Si Si O O O Si O Si Si O O O O O Si O O O Si O O Si Si Si O Si Si Si Si Si O O Si Si O O O O O Si O O Si O O O O O O O Hf O Hf Hf O Hf Hf Hf O Hf O O O O O O O Hf Hf O Hf Hf O O O O Hf O O O Hf O O O O Hf O O O O O Hf O O O Hf Hf Hf O Hf O O O Hf Hf O O O O O O O O O O Hf Hf O O O Hf O O O Ge O Ge O O O O Ge O O O Ce O O Ce O O Ge O Ge O Ge", "tags": "110111010000111101000011111101010110011010100010111110011111100110000001211121212222122121212111212211212112111221112111122221221122122221211122111111111111111111111111", "positions_angstrom": [[9.209, 3.32, 11.517], [0.608, 10.098, 13.844], [5.738, 10.232, 6.134], [8.361, 9.1, 18.321], [3.992, 3.695, 12.602], [5.65, 0.294, 12.715], [6.43, 6.566, 7.363], [1.163, 4.343, 11.942], [1.25, 0.537, 7.248], [0.655, 1.933, 5.127], [3.642, 8.702, 6.573], [6.142, 5.999, 8.884], [4.09, 10.472, 12.366], [4.929, 6.506, 9.814], [10.061, 1.304, 8.924], [8.924, 2.686, 15.71], [0.728, 7.141, 7.764], [2.248, 1.778, 9.308], [9.621, 7.134, 5.217], [8.644, 1.46, 8.102], [10.139, 5.967, 7.521], [3.02, 0.403, 5.455], [1.46, 0.988, 13.906], [6.554, 6.263, 14.859], [7.891, 2.625, 8.953], [0.561, 2.079, 13.094], [8.151, 7.254, 11.346], [10.86, 8.56, 14.285], [0.461, 9.756, 5.022], [6.733, 6.797, 11.976], [0.999, 1.764, 8.284], [6.135, 2.823, 10.982], [2.16, 6.698, 7.111], [0.896, 7.352, 9.345], [1.837, 7.844, 14.217], [4.944, 6.432, 6.648], [1.363, 0.512, 5.631], [8.013, 9.463, 12.656], [6.641, 7.217, 13.536], [7.773, 0.113, 7.876], [3.101, 0.368, 9.376], [8.379, 9.39, 5.705], [4.973, 5.897, 14.988], [7.14, 9.61, 6.762], [4.124, 10.233, 6.512], [3.674, 7.267, 7.284], [3.912, 8.929, 12.901], [10.28, 2.947, 6.112], [10.412, 3.494, 12.622], [9.071, 8.457, 11.933], [1.026, 8.655, 10.279], [7.261, 0.382, 12.484], [1.039, 6.878, 18.694], [0.056, 8.493, 7.168], [9.87, 8.713, 5.716], [2.713, 7.845, 12.836], [9.976, 7.853, 13.117], [1.819, 8.252, 11.595], [3.949, 0.232, 10.75], [6.564, 5.185, 11.998], [2.915, 0.804, 13.14], [9.252, 5.818, 6.165], [8.962, 2.128, 6.65], [5.532, 7.389, 11.036], [7.919, 1.564, 15.153], [9.746, 4.379, 5.521], [3.961, 7.389, 8.879], [6.796, 8.162, 7.426], [7.65, 5.815, 6.57], [4.055, 0.388, 8.006], [0.745, 3.134, 7.428], [1.931, 9.732, 9.475], [6.34, 6.353, 22.849], [6.626, 3.843, 20.106], [8.062, 2.521, 20.281], [10.015, 5.451, 18.815], [6.34, 2.469, 24.323], [8.154, 7.773, 20.264], [4.59, 3.765, 23.953], [9.762, 0.003, 19.074], [2.84, 2.47, 24.325], [8.091, 9.016, 23.95], [1.09, -0.014, 22.564], [8.09, 2.515, 22.368], [6.344, 6.613, 20.728], [6.343, 7.721, 24.32], [6.34, 10.161, 24.375], [6.273, 9.659, 16.8], [4.588, 2.514, 22.368], [1.904, 0.681, 17.305], [4.59, 9.015, 23.95], [9.797, 9.08, 20.506], [8.088, 3.765, 23.952], [1.059, 2.501, 19.867], [6.578, 9.1, 20.242], [10.021, 8.374, 15.652], [4.59, -0.013, 22.561], [8.447, 0.154, 15.739], [9.838, 6.351, 22.85], [1.094, 7.766, 22.364], [8.093, 6.331, 18.775], [9.918, 1.305, 20.689], [1.09, 9.013, 23.952], [2.321, 4.653, 14.547], [4.591, 5.238, 22.563], [2.677, 1.61, 20.804], [6.311, 1.238, 20.663], [2.84, 6.351, 22.848], [2.898, 6.658, 20.626], [6.394, 1.946, 15.553], [2.846, 9.174, 20.625], [9.841, 7.72, 24.321], [9.84, 10.162, 24.38], [6.191, 5.427, 19.008], [4.311, 4.476, 19.2], [4.106, 3.377, 16.199], [1.091, 2.513, 22.37], [8.188, 8.825, 16.356], [1.188, 8.217, 20.268], [6.456, -0.068, 18.685], [2.95, 9.606, 16.443], [6.341, 1.102, 22.85], [4.591, 7.764, 22.366], [2.84, 4.911, 24.376], [6.34, 4.911, 24.377], [2.796, 5.738, 18.823], [2.84, 1.101, 22.852], [9.842, 2.47, 24.325], [1.65, 1.37, 15.457], [2.742, 2.018, 18.44], [9.836, 4.911, 24.379], [8.089, 5.237, 22.563], [1.037, 9.683, 18.58], [8.094, 7.766, 22.365], [2.84, 7.72, 24.319], [8.093, -0.011, 22.562], [2.841, 10.161, 24.378], [4.58, 8.263, 20.323], [1.089, 3.765, 23.954], [4.578, 9.644, 18.705], [7.782, 0.853, 11.028], [9.852, 6.513, 20.682], [9.842, 1.103, 22.853], [1.088, 5.238, 22.565], [4.727, 7.012, 18.641], [1.428, 4.356, 19.23], [2.6, 4.753, 12.829], [8.109, 1.208, 18.753], [5.221, 4.187, 11.473], [3.08, 6.074, 16.837], [4.262, 5.111, 10.319], [6.477, 4.353, 17.32], [10.028, 9.094, 10.778], [7.855, 2.559, 10.69], [9.785, 5.091, 16.824], [7.867, 1.455, 13.533], [9.574, 3.722, 19.748], [4.493, 8.406, 16.798], [6.875, 7.289, 16.073], [9.973, 4.42, 13.876], [4.506, 2.461, 20.023], [10.768, 1.568, 18.218], [3.261, 6.355, 12.588], [5.686, 2.915, 16.791], [7.555, 5.019, 14.845], [3.634, 4.948, 15.637], [5.514, 1.768, 18.119], [9.111, 4.387, 15.395]]}, "run_times": ["melt and quench of 2 cells with the learned potential PET-MAD, 64 runs (168 atoms): 2,099 to 6,248 s each on 4 vCPUs (AMD EPYC, Intel Xeon).", "r²SCAN relaxation, 127 runs (168 atoms): 336 to 10,335 s each on 16 vCPUs (AMD EPYC, Intel Xeon).", "HSE06 single point, 4 runs (168 atoms): 605 to 1,280 s each on 16 vCPUs (AMD EPYC, Intel Xeon)."]}